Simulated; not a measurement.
{"formula": "CaPdTeO6", "space_group": "P-31c", "property": "lattice thermal conductivity", "of": {"temperature_K": 300}, "method": {"name": "the phonons' Boltzmann equation with three-phonon, four-phonon and isotope scattering, and wave-like tunnelling between branches, on forces from r²SCAN", "program": "The DFT code, phono3py 4.13 and FourPhonon 1.3, with our own scripts for the force constants", "known_error": "In our test of r²SCAN near 300 K on 44 crystals that are bonded in three dimensions, it lay typically 13% above single crystals' measured values and 50% above polycrystals', and one in ten was off by a factor of 2."}, "notes": ["The conductivity is a mean over directions, for the perfect lattice as it is at 0 K, whether or not that survives to this temperature.", "The force constants were fitted to the forces in 78 randomly displaced supercells, with Born charges found by perturbation theory with r²SCAN.", "The strongest bonds set the cubic forces' share, which says little of a loosely held atom.", "The carriers' medians are weighted by the heat that each mode carries, and that of the free path needn't be the product of the other two. These medians follow whichever modes still carry the heat, so more scattering can raise them.", "The carriers' speed along a direction is only its part that way, and the figures that name no direction are of the mean.", "Branches are counted from the lowest at each wavevector.", "The phonons' mesh has 405 wavevectors, and a listed mode's share of the heat is that of all its equivalent wavevectors together. The modes nearest Γ also stand for the longer waves that the mesh misses, so their shares, and those of the lowest frequencies, depend on the mesh.", "Tunnelling between branches is in the conductivity, and is left out of the shares of the heat and of the medians.", "The crystal is taken as perfectly ordered, and any mixing of its elements on one kind of site, as in a solid solution, would usually lower the conductivity, and greatly if their masses differ widely.", "Wavevectors q are in the reciprocal axes of the conventional cell.", "The values leave out spin–orbit coupling.", "The remaining notes are on the crystal's structure and ground state.", "In our tests on compounds of Rh, Ir, Pd, Pt or Au with oxygen or a halogen, the gap in r²SCAN was typically 30 to 50% narrower than HSE06's, which may itself be too wide."], "structure": {"cell": {"a": 5.162, "c": 10.092}, "sites": [["Ca", "2b", 0, 0, 0], ["Pd", "2c", "1/3", "2/3", 0.25], ["Te", "2d", "2/3", "1/3", 0.25], ["O", "12i", 0.0092, 0.3695, 0.6432]], "relaxed_in": "r²SCAN", "starting_structure": "a calculated one from the Alexandria database"}, "values": {"conductivity_W_per_m_K": 13, "conductivity_by_axis_W_per_m_K": {"a": 17, "b": 17, "c": 5.1}, "isotopically_pure_conductivity_W_per_m_K": 13, "conductivity_in_100_nm_grains_W_per_m_K": 8.4, "conductivity_by_axis_within_one_100_nm_grain_W_per_m_K": {"a": 11, "b": 11, "c": 3.4}, "frequency_below_which_heat_is_carried_in_100_nm_grains_cm-1": {"50%": 105, "90%": 221}, "percent_of_heat_by_the_lowest_three_branches_in_100_nm_grains": 41, "lattice_thermal_diffusivity_mm2_per_s": 5.6, "isochoric_heat_capacity_MJ_per_m3_K": 2.34, "heat_carriers": {"median_free_path_nm": 42, "median_speed_km_per_s": 3.0, "median_lifetime_ps": 13, "percent_of_heat_capacity_that_carries_half_the_heat": 2.2}, "heat_carriers_along_the_best_direction": {"median_speed_km_per_s": 2.6, "median_lifetime_ps": 13, "percent_of_heat_capacity_that_carries_half_the_heat": 1.3}, "heat_carriers_along_the_worst_direction": {"median_speed_km_per_s": 1.6, "median_lifetime_ps": 15, "percent_of_heat_capacity_that_carries_half_the_heat": 0.83}, "frequency_below_which_heat_is_carried_cm-1": {"50%": 91, "90%": 172}, "percent_of_heat_by_frequency_cm-1": {"0 to 50": 14, "50 to 100": 44, "100 to 150": 26, "150 to 200": 8, "200 to 250": 2, "250 to 300": 2, "over 300": 4}, "percent_of_heat_by_branch": {"1": 13, "2": 16, "3": 23, "4": 5, "5": 17, "6": 9, "7 to 54": 16}, "modes_that_carry_the_most_heat": [{"branch": 3, "at": "q = (1/9, 0, 0)", "equivalent_wavevectors": 6, "frequency_cm-1": 57, "speed_km_per_s": 6.8, "lifetime_ps": 53, "percent_of_heat": 9.5}, {"branch": 3, "at": "q = (1/9, 0, 1/5)", "equivalent_wavevectors": 12, "frequency_cm-1": 63, "speed_km_per_s": 6.1, "lifetime_ps": 18, "percent_of_heat": 4.3}, {"branch": 1, "at": "q = (1/9, 0, 1/5)", "equivalent_wavevectors": 12, "frequency_cm-1": 32, "speed_km_per_s": 2.9, "lifetime_ps": 46, "percent_of_heat": 2.5}, {"branch": 2, "at": "q = (1/9, 0, 0)", "equivalent_wavevectors": 6, "frequency_cm-1": 30, "speed_km_per_s": 3.6, "lifetime_ps": 45, "percent_of_heat": 2.4}, {"branch": 2, "at": "q = (1/9, 0, 1/5)", "equivalent_wavevectors": 12, "frequency_cm-1": 35, "speed_km_per_s": 3.4, "lifetime_ps": 32, "percent_of_heat": 2.3}, {"branch": 5, "at": "q = (2/9, 0, 1/5)", "equivalent_wavevectors": 12, "frequency_cm-1": 112, "speed_km_per_s": 5.6, "lifetime_ps": 12, "percent_of_heat": 1.8}, {"branch": 5, "at": "q = (1/9, 1/9, 0)", "equivalent_wavevectors": 6, "frequency_cm-1": 96, "speed_km_per_s": 6.1, "lifetime_ps": 17, "percent_of_heat": 1.7}, {"branch": 2, "at": "q = (2/9, −1/9, 1/5)", "equivalent_wavevectors": 6, "frequency_cm-1": 51, "speed_km_per_s": 3.2, "lifetime_ps": 63, "percent_of_heat": 1.7}], "heat_capacity_weighted_anharmonic_linewidth_percent_of_frequency": 0.68, "cubic_forces_at_classical_thermal_displacements_percent_of_harmonic": 13, "four_phonon_percent_of_heat_carrying_phonons_scattering": 4, "tunnelling_percent_of_conductivity": 2}, "ground_state": {"method": "r²SCAN", "program": "dft", "energy_above_hull_meV_per_atom": 0, "magnetic_order": "none"}, "notes_on_the_results": {"notes": ["The conductivity would be 4% higher without four-phonon scattering, and unchanged in the relaxation-time approximation.", "Our own correction for the longest sound waves, which phono3py's mesh samples poorly, gives 11% of the conductivity.", "The grains' walls are taken to scatter every phonon. The conductivity in grains includes 0.30 W/(m K) of tunnelling, which was calculated again with the walls' scattering added to the modes' widths. The values by axis within one grain include tunnelling.", "By the fitted force constants, the lowest optical mode at Γ is 70 cm⁻¹, moving the atoms mostly perpendicular to c, with 39% of its kinetic energy on Te, 33% on Pd and 28% on O; and the lowest mode of the waves that double the cell, at A, is 46 cm⁻¹, moving the atoms mostly perpendicular to c, with 36% of its kinetic energy on Te, 30% on Pd and 27% on O. A mode can be low because its atoms are heavy, so these shares needn't show which atom is held most loosely.", "A separate calculation of its harmonic spectrum, by frozen waves, found no imaginary mode at its own wavevectors."]}, "run_times": {"this_property": ["Drawing of randomly displaced supercells: 2 s on 4 vCPUs (AMD EPYC).", "r²SCAN single point, 76 runs: from 9 s (54 atoms, 2×2×2 k-mesh) to 32 s (90 atoms, 2×2×2 k-mesh) on 16 vCPUs, summing to 19 min.", "r²SCAN single point, 6 runs (54 atoms, 6 k-points): 19 to 21 s each on 4 vCPUs (AMD EPYC), summing to 2.0 min.", "r²SCAN DFPT permittivity and Born charges with their ground state (18 atoms, 75 k-points, further k-points of its own for the field's response): 16 s on 16 vCPUs (AMD EPYC).", "phono3py and FourPhonon, phonon Boltzmann transport with three-phonon scattering and randomly sampled four-phonon processes, after a fit of force constants to given forces (18 atoms, 405 three-phonon q-points): 3.5 min on 16 vCPUs (AMD EPYC).", "Together these used 6.2 vCPU-hours."]}}